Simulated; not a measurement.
{"formula": "Cs7Ca4(N3)15", "space_group": "P-1", "property": "orbital make-up of the electronic states", "method": {"name": "r²SCAN, with Löwdin's projections of the states", "program": "our DFT code", "known_error": "In our tests on 61 crystals, our DFT code and VASP agreed within 0.05 eV on a centre and 1 point on a share nine times in ten, but another choice of orbitals often changes a share by 10 to 60% of itself, and typically moves a centre by 0.1 eV, or by 0.3 for an early metal's d and 0.7 for a metal's p."}, "notes": ["Our DFT code projects the states on free atoms' orbitals, made orthogonal by Löwdin's method, and our own script averages over energy, so counts and shares are approximate.", "A shell's centre is the mean energy of the middle 80% of its filled states, over all its element's atoms, and its marks are the means around their 10% and 90% points. Its count includes its share of the bonds, so a formally empty shell has one too.", "What a shell has below the lowest energy that is counted, as in the 2s bands of N, O and F, is left out, so its count can be short.", "Energies are from the valence-band top, and states are counted down to −12 eV, or −17 for Cs 5p. A shell may have gaps between its marks, so its centre is a mean and needn't be a level. Weight in a distant band can pull a mark far out, and the centre too.", "The shares of the highest filled and the lowest empty state are means over any states that are degenerate with them. Those within 0.3 eV can differ, since a flatter band nearby can outweigh that state.", "The rest of the states lies in shells that aren't named, such as most elements' outer s, or in no orbital, as between the atoms. Most metals' empty p shells aren't projected on, so their neighbours' counts and shares take in part of that weight.", "The empty d shell of Ca is projected on for the shares, and not for the counts.", "The empty d shell of Cs isn't projected on, so the other atoms' shares take in part of that weight.", "The d shell of Ca is wide enough to take in part of the neighbours' states, so its weight in the filled states can be too high.", "These states are calculated without spin–orbit coupling, which would split Cs 5p.", "The remaining notes are on the crystal's structure and ground state.", "r²SCAN makes azides too stable beside N₂. So an azide can seem stable though the real one would release energy by giving off N₂.", "The gap in r²SCAN is typically 20 to 30% too narrow, by our tests."], "values": {"filled_shells": {"Cs 5p": {"electrons_per_atom": 6.0, "centre_eV": -7.13, "lower_mark_eV": -7.8, "upper_mark_eV": -6.1}, "N 2p": {"electrons_per_atom": 3.3, "centre_eV": -4.15, "lower_mark_eV": -7.3, "upper_mark_eV": -0.3}}, "shares_within_0.3_eV_of_the_valence_band_top_percent": {"N 2p": 97, "Ca 3d": 1, "the rest": 2}, "shares_within_0.3_eV_of_the_conduction_band_bottom_percent": {"N 2p": 60, "Ca 3d": 25, "the rest": 15}, "shares_of_the_highest_filled_state_percent": {"N 2p": 98, "Ca 3d": 1, "the rest": 2}, "shares_of_the_lowest_empty_state_percent": {"N 2p": 58, "Ca 3d": 27, "the rest": 15}}, "structure": {"cell": {"a": 9.247, "b": 10.878, "c": 11.678, "alpha": 93.18, "beta": 107.72, "gamma": 113.31}, "sites": [["Cs", "1a", 0, 0, 0], ["Cs", "2i", 0.0707, 0.4703, 0.8147], ["Cs", "2i", 0.2326, 0.3727, 0.4833], ["Cs", "2i", 0.3502, 0.9566, 0.7749], ["Ca", "2i", 0.2577, 0.9611, 0.3819], ["Ca", "2i", 0.4315, 0.5414, 0.1472], ["N", "1b", 0, 0, 0.5], ["N", "2i", 0.0107, 0.7562, 0.8113], ["N", "2i", 0.0452, 0.1021, 0.7513], ["N", "2i", 0.0651, 0.3048, 0.1303], ["N", "2i", 0.128, 0.7506, 0.4512], ["N", "2i", 0.144, 0.0517, 0.5149], ["N", "2i", 0.1398, 0.3661, 0.0704], ["N", "2i", 0.152, 0.6879, 0.5287], ["N", "2i", 0.1629, 0.1997, 0.755], ["N", "2i", 0.1714, 0.6257, 0.6057], ["N", "2i", 0.2179, 0.8433, 0.1773], ["N", "2i", 0.2548, 0.7685, 0.1296], ["N", "2i", 0.2804, 0.298, 0.758], ["N", "2i", 0.2902, 0.6933, 0.0807], ["N", "2i", 0.3713, 0.1642, 0.3064], ["N", "2i", 0.4055, 0.1441, 0.0235], ["N", "2i", 0.413, 0.2797, 0.302], ["N", "2i", 0.4095, 0.6528, 0.3502], ["N", "2i", 0.4562, 0.262, 0.0348], ["N", "2i", 0.45, 0.7677, 0.3876], ["N", "2i", 0.4537, 0.3958, 0.2995], ["N", "2i", 0.4896, 0.8835, 0.4256], ["N", "2i", 0.491, 0.6177, 0.9556]], "relaxed_in": "r²SCAN", "starting_structure": "a measured one from the Crystallography Open Database"}, "ground_state": {"method": "r²SCAN", "program": "our DFT code", "energy_above_hull_meV_per_atom": 39, "magnetic_order": "none"}, "notes_on_the_results": {"notes": ["The highest energy at which Cs 5p holds most of the states is −7.23 eV, with no empty range between that and the next filled states."]}, "run_times": {"this_property": ["Our DFT code, r²SCAN single point with density of states, 2 runs (56 atoms, 36 k-points, 210-point k-mesh for the density of states): 4.8 to 5.5 min each on 16 vCPUs (AMD EPYC).", "Of these, the runs added for the analysis of the shells (methods run: r²SCAN) used 88 vCPU-minutes.", "Of these, the runs added for the analysis of the band edges (methods run: r²SCAN) used 76 vCPU-minutes.", "A calculation may also rest on runs that weren't added for it."]}}